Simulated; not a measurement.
{"title": "A matched pair for the selective deposition of Mo: MoCl₅, with no inhibitor, on RuO₂(110) and on SiO₂", "precursor": "MoCl₅ [molybdenum pentachloride]", "co-reactant": "H₂ [hydrogen]", "series": ["Selective deposition: MoCl₅ [molybdenum pentachloride], with no inhibitor, on two surfaces. The first is each member in turn, and the second is amorphous SiO₂ with 4.1 OH per nm²", "Selective deposition: each precursor, with no inhibitor, on two surfaces. The first is bare RuO₂(110), and the second is amorphous SiO₂ with 4.1 OH per nm²"], "method": "Plane-wave PAW DFT, on periodic slabs. Learned potentials quenched any glass and proposed the poses and paths, and r²SCAN+rVV10 refined the lowest, so it gives the structures, bond lengths and charges. The other functionals' energies are single points on those structures, with hybrids only where the slab has a gap. A lower pose or path may exist, and only a few sorts of first reaction were searched.", "known_errors": "Such calculations failed our test of whether they predict a measured selectivity. A kinetic rule, which we fixed beforehand, turned their energies into a call of growth on one surface, on the other, or with no selectivity. It was right for 22 of 50 published cases (44%), where always saying “no selectivity” is right for 25. Of the 25 selective cases it got 6 and had 3 backwards, and it called 9 of the other 25 selective. Where all the functionals agreed it was right for 19 of 38. On 24 further cases it got 11, as does that same guess. This tests the slabs, the energies and that rule together, and says nothing of any one energy's accuracy. The simpler comparisons of rates that are given here weren't tested themselves, and neither they nor the methods' agreement should be read as a forecast of whether or where a film grows. Each surface is one small, ideal patch, which is taken to stay as it is. A rate is that of the most reactive site that was found, however scarce, so a face with few such sites can seem as reactive as one with many. Steps, grain boundaries, dirt, later reactions, the precursor's decomposition in the gas and the growth of nuclei are left out, so a ratio of first steps' rates isn't a film's selectivity. This method's transition states missed our check against measurements: r²SCAN+rVV10 put 18 of 19, mostly of small molecules on silicon and metals, lower against the gas than experiments do, and was off by 0.38 eV on average (76% of their mean size, or 3.7 decades in a rate at 250 °C), and rev-vdW-DF2 by 0.30 eV (59%). A second check judged r²SCAN+rVV10's mean errors by pass marks that we fixed beforehand. Its measurements are mostly of small molecules, and its desorptions mostly of weakly bound ones, near 200 K. The 55 free-energy barriers to desorption from metals were 22% off, mostly too high, which passes, but is no better than guessing one value for all (rev-vdW-DF2 was 30% off, mostly too low, and misses). Without Au and Ag r²SCAN+rVV10's error is 32%, which would miss. The 31 on bare oxides and graphite were 18% off, which passes (rev-vdW-DF2 was 29% off, and misses). The 20 prefactors of desorption were 1.5 decades off, mostly too high, which only just passes, but is no better than guessing one value for all. The 16 free-energy barriers to a first reaction on metals were 26% off, mostly too low, which misses (rev-vdW-DF2 was 26% off, mostly too low, and misses). The 14 free-energy barriers to a layer's decomposition on metals were 51% off, mostly too high, which misses, and is no better than guessing one value for all (rev-vdW-DF2 was 50% off, and misses). The worst was four times too high, in a perfect layer that left its fragments no free site, and 3 more layers gave no value. The 10 chances that a precursor reacts at a collision were 4.2 decades off, too high in 8, which misses, and is no better than guessing one value for all (rev-vdW-DF2 was 4.0 decades off, too high in 8, and misses). About half of those references are our estimates from the dose that saturates a face, whereas the calculation is for its best site. The 12 chances that H₂ or CH₄ reacts at a collision with a metal were 1.6 decades off, too high in 12, which passes (rev-vdW-DF2 was 1.0 decades off, too high in 10, and passes). The 43 full layers' densities were 27% off, which misses. On metals the outcome was right for 42 of 43 molecules that react on heating, and 18 of 27 that leave whole, which misses. Another 5 of its slowest cases hadn't ended. No rate was checked for a precursor of Mo, Ru or Hf, on a native oxide, or for any precursor on a layer. The SiO₂ slab isn't in its lowest form. The values here count from the slab as it was prepared, unless they say otherwise.", "definitions": "Energies are electronic ones, in eV, with no zero-point term. A binding energy, a top and a reaction energy count from the surface and the molecule apart, and are negative where they lie lower. A reaction's top is its highest saddle, or what stands in for one, and its products may lie higher still. Its barrier is that top above the whole molecule's bound state, as it's given. No barrier was searched between that state and the gas or a path's start, so the desorption barrier is taken as the binding's size. A reaction's values are those of the site where its path was followed, and its product may lie lower at another. A table of the fastest reaction's rates takes each method's own fastest at each temperature. A star marks what is bound to the surface, and ·H a molecule or ligand that has taken up a hydrogen.", "rates": {"about": "Rates are by transition-state theory, from each named method's energies on r²SCAN+rVV10's structures, with a value for each temperature. The spread is the range of the methods' logarithms. rev-vdW-DF2 and optB88-vdW are close kin, so their agreement shows little. Gases are ideal, with their translation, rigid rotation, symmetry number and spin. Calculated vibrations are r²SCAN+rVV10's harmonic ones, of the whole molecule and of the surface's light atoms that it engages. A small imaginary one counts as real, and any under 50 cm⁻¹ is raised to that. Estimated vibrations come from a rule of ours, which turns a gas's rigid motions into soft vibrations and is fitted to calculated ones, so their prefactors are only typical ones. On 919 calculated states, most of them outside that fit, it misses the free energy's thermal part by 12% on average (about 13-fold in a rate at 280 °C), and by far more with bulky ligands, so it's shifted to match a like calculated state where there is one. Where H₂ meets a precursor's fragment, the estimate for a top or an added product is instead the median of the like calculated ones, which misses those by 7% on average. Every site is taken to cover 0.2 nm², to match the calculated one, to ignore its neighbours and to trap each molecule that strikes it while it's empty. Desorption follows from that by detailed balance. “At once” marks a constant over kT/h, about 10¹³ s⁻¹, where this theory fails and no spread is given. A reaction's rate is how fast an unreacted site is converted for good, if that were its only reaction. A product can fall back until its by-product leaves, or until a further step uses it up, which is assumed to take a second. Only the time that a site spends unreacted is counted, so a rate can exceed that step's. The rate includes the wait for a molecule, so it can't exceed the collisions, and methods that all reach that limit may still differ on the barrier. Tunnelling, other conformers and a weakly bound molecule's free gliding are left out, so the spread isn't the whole error. These are single steps on an ideal face, and not rates of growth.", "celsius": [250, 400, 550], "pressures_Pa": {"precursor": 10, "co-reactant": 100}}, "surfaces": {"RuO₂(110)": {"is": "bare RuO₂(110)", "note": "This slab's lowest state is magnetic in r²SCAN+rVV10, and more weakly so in RPBE, which wasn't checked against a measurement.", "work_function_eV": {"r²SCAN+rVV10": 5.67}}, "SiO₂": {"is": "amorphous SiO₂ with 4.1 OH per nm²", "note": "This is one patch of 1.5 nm² of one glass, whose sites differ from each other and from other patches'. It has strained small rings, and hollows about 5 Å deep.", "slab's_band_edges_from_the_vacuum_eV": {"r²SCAN+rVV10": {"highest_filled": -8.15, "lowest_empty": -1.93}, "HSE06-D3(BJ)": {"highest_filled": -9.09, "lowest_empty": -1.75}}}}, "precursor_on_the_clean_surfaces": {"RuO₂(110)": {"cell": "1.18 nm², 108 atoms before the gas, 3×3 k-points and 540 eV", "whole_molecule": {"held_by": "2 bonds between its Cl and the face's Ru", "shortest_distances_Å": {"its Cl to the face's Ru": 2.4}, "its_most_stretched_bond": "Mo–Cl, by 9%", "bader_charge_of_the_bound_molecule_e": -0.37, "binding_energy_eV": {"r²SCAN+rVV10": -2.33, "rev-vdW-DF2": -2.08, "optB88-vdW": -2.26, "spread": "0.25 eV (11%)"}, "vibrations": "calculated", "desorption": {"log10_prefactor_per_second_at_400_C": 17.5, "log10_rate_constant_per_second": {"r²SCAN+rVV10": [-3.6, 1.1, 4.1], "rev-vdW-DF2": [-1.2, 3.0, 5.6], "optB88-vdW": [-2.9, 1.7, 4.5], "spread": [2.4, 1.9, 1.5]}}}, "fastest_reaction_by_r²SCAN+rVV10_at_400_C": {"equation": "MoCl₅ → MoCl₃* + Cl* + Cl*", "doubts": ["Some of these results are doubtful; see the notes after them."], "sort": "a reaction in which its Mo–Cl bond parts", "lengths_at_its_top_Å": {"Mo–Cl, parting": 2.37}, "bader_charge_of_the_gas's_atoms_at_its_end_e": 0.1, "barrier_eV": {"r²SCAN+rVV10": 0.1, "rev-vdW-DF2": 0.09, "optB88-vdW": 0.07, "spread": "0.03 eV (30%)"}, "top_eV": {"r²SCAN+rVV10": -2.23, "rev-vdW-DF2": -1.98, "optB88-vdW": -2.19, "spread": "0.25 eV (11%)"}, "reaction_energy_eV": {"r²SCAN+rVV10": -5.37, "rev-vdW-DF2": -5.2, "optB88-vdW": -5.32, "spread": "0.17 eV (3%)"}, "vibrations": "calculated and estimated", "log10_prefactor_per_second_at_400_C": 12.1, "notes_on_the_results": {"doubts": ["Its saddle is very loose, or another motion's."]}}, "log10_rate_of_the_fastest_reaction_per_site_per_second": {"r²SCAN+rVV10": [4.1, 4.1, 4.0], "rev-vdW-DF2": [4.1, 4.1, 4.0], "optB88-vdW": [4.1, 4.1, 4.0], "spread": [0.0, 0.0, 0.0]}, "other_reactions": [{"equation": "MoCl₅ → MoCl₄* + Cl*", "doubts": ["Some of these results are doubtful; see the notes after them."], "r²SCAN+rVV10": {"top_eV": -2.23, "reaction_energy_eV": -3.68}, "notes_on_the_results": {"doubts": ["Its saddle is very loose, or another motion's."]}}]}, "SiO₂": {"cell": "1.45 nm², 101 atoms before the gas, 1×1 k-points and 540 eV", "whole_molecule": {"held_by": "1 bond between its Mo and the face's O and 1 hydrogen bond between its Cl and the face's H", "shortest_distances_Å": {"its Mo to the face's O": 2.28, "its Cl to the face's H": 2.11}, "bader_charge_of_the_bound_molecule_e": -0.04, "binding_energy_eV": {"r²SCAN+rVV10": -1.08, "rev-vdW-DF2": -0.9, "optB88-vdW": -1.18, "HSE06-D3(BJ)": -1.15, "spread": "0.28 eV (26%)"}, "vibrations": "calculated", "desorption": {"log10_prefactor_per_second_at_400_C": 17.6, "log10_rate_constant_per_second": {"r²SCAN+rVV10": [8.3, 10.4, 11.7], "rev-vdW-DF2": [10.0, 11.7, 12.8], "optB88-vdW": [7.4, 9.7, 11.1], "HSE06-D3(BJ)": [7.6, 9.9, 11.3], "spread": [2.6, 2.0, 1.7]}}}, "fastest_reaction_by_r²SCAN+rVV10_at_400_C": {"equation": "O–H* + MoCl₅ → O–MoCl₄* + HCl", "doubts": ["Some of these results are doubtful; see the notes after them."], "sort": "exchange of its Cl with the face's O–H", "lengths_at_its_top_Å": {"O–H, parting": 1.83, "H–Cl, forming": 1.31, "Mo–O, forming": 1.96}, "barrier_eV": {"r²SCAN+rVV10": 0.66, "rev-vdW-DF2": 0.6, "optB88-vdW": 0.56, "HSE06-D3(BJ)": 0.64, "spread": "0.10 eV (15%)"}, "reaction_energy_with_the_by_product_in_the_gas_eV": {"r²SCAN+rVV10": -0.2, "rev-vdW-DF2": -0.15, "optB88-vdW": -0.4, "HSE06-D3(BJ)": -0.35, "spread": "0.25 eV (125%)"}, "the_same_with_the_product_settled_to_a_lower_form_which_the_rates_do_not_use_eV": {"r²SCAN+rVV10": -0.67, "rev-vdW-DF2": -0.5, "optB88-vdW": -0.65, "HSE06-D3(BJ)": -0.72, "spread": "0.22 eV (33%)"}, "desorption_barrier_of_the_by_product_eV": {"r²SCAN+rVV10": 0.34, "rev-vdW-DF2": 0.31, "optB88-vdW": 0.4, "HSE06-D3(BJ)": 0.37, "spread": "0.09 eV (26%)"}, "vibrations": "calculated", "log10_prefactor_per_second_at_400_C": 13.3, "notes_on_the_results": {"doubts": ["Another proposed path, which might be lower, came to nothing in DFT."]}}, "log10_rate_of_the_fastest_reaction_per_site_per_second": {"r²SCAN+rVV10": [3.1, 2.3, 1.8], "rev-vdW-DF2": [2.2, 1.6, 1.2], "optB88-vdW": [4.1, 3.7, 3.1], "HSE06-D3(BJ)": [3.8, 3.0, 2.4], "spread": [1.9, 2.1, 1.9]}, "other_reactions": [{"equation": "MoCl₅ → MoCl₄* + Cl*", "no_result": "DFT followed it, but its top, its product or its rate was unsound, so its values are left out. As calculated it wasn't clearly faster than those that are given, though it might be."}]}}, "co_reactant_on_the_clean_surface": {"RuO₂(110)": {"cell": "1.18 nm², 108 atoms before the gas, 3×3 k-points and 540 eV", "whole_molecule": {"held_by": "no bond or hydrogen bond, going by distances", "shortest_distances_Å": {"its H to the face's Ru": 1.93}, "its_most_stretched_bond": "H–H, by 6%", "bader_charge_of_the_bound_molecule_e": 0.06, "binding_energy_eV": {"r²SCAN+rVV10": -0.49, "rev-vdW-DF2": -0.5, "optB88-vdW": -0.48, "spread": "0.02 eV (4%)"}, "vibrations": "calculated", "desorption": {"log10_prefactor_per_second_at_400_C": 14.9, "log10_rate_constant_per_second": {"r²SCAN+rVV10": [11.4, 12.2, 12.7], "rev-vdW-DF2": [11.4, 12.2, 12.7], "optB88-vdW": [11.5, 12.3, 12.7], "spread": [0.1, 0.1, 0.0]}}}, "fastest_reaction_by_r²SCAN+rVV10_at_400_C": {"equation": "H₂ → H* + H*", "doubts": ["Some of these results are doubtful; see the notes after them."], "sort": "scission of its H–H bond", "lengths_at_its_top_Å": {"H–H, parting": 0.91, "H–O, forming": 1.47}, "bader_charge_of_the_gas's_atoms_at_its_end_e": 0.38, "barrier_eV": {"r²SCAN+rVV10": 0.37, "rev-vdW-DF2": 0.34, "optB88-vdW": 0.38, "spread": "0.04 eV (11%)"}, "top_eV": {"r²SCAN+rVV10": -0.12, "rev-vdW-DF2": -0.16, "optB88-vdW": -0.11, "spread": "0.05 eV (42%)"}, "reaction_energy_eV": {"r²SCAN+rVV10": -1.1, "rev-vdW-DF2": -0.95, "optB88-vdW": -0.93, "spread": "0.17 eV (15%)"}, "vibrations": "calculated", "log10_prefactor_per_second_at_400_C": 12.4, "notes_on_the_results": {"doubts": ["By r²SCAN+rVV10 at 400 °C its product mostly falls back, so its rate rests on the assumed further step, and would be higher if that is quicker."]}}, "log10_rate_of_the_fastest_reaction_per_site_per_second": {"r²SCAN+rVV10": [-0.3, -2.3, -3.6], "rev-vdW-DF2": [-1.7, -3.5, -4.5], "optB88-vdW": [-1.9, -3.6, -4.6], "spread": [1.6, 1.3, 1.0]}}}, "comparison": {"about": "These are calculated steps on ideal slabs, and no forecast of whether or where a film grows, even where the methods agree. A rule that we built on such steps called 22 of 50 published cases of selective deposition rightly (44%), where always saying “no selectivity” gets 25. What follows comes from the same states as the rates above. The precursor's uptake is how often an empty site gains it for at least a second. Where the bound molecule stays that long, every collision is assumed to count, less any that a calculated saddle before that state turns back. Otherwise it's the collisions times the chance of its likeliest reaction that leaves its central atom there. It has a range where a product can fall back or carry that atom off, or where the whole molecule, if it ignored its neighbours, would fill most sites but leaves within a second, as the further step that uses that state up takes a second or no time. Where r²SCAN+rVV10 has a by-product leave within that second, its calculated exit is the further step, and gives no range.", "log10_of_the_precursor's_uptake_on_RuO₂(110)_over_that_on_SiO₂": {"r²SCAN+rVV10": [1.0, 1.8, 2.2], "rev-vdW-DF2": [2.0, 2.5, 2.8], "optB88-vdW": [0.0, 0.4, 1.0], "spread": [2.0, 2.1, 1.8]}, "at_400_C": "By r²SCAN+rVV10, on RuO₂(110) the precursor is taken up by reacting (MoCl₅ → MoCl₃* + Cl* + Cl*), at about 10^4 s⁻¹. On SiO₂ the precursor is taken up by reacting (O–H* + MoCl₅ → O–MoCl₄* + HCl), at about 10^2 s⁻¹. On SiO₂ that reaction may have an easier way than the one that is given, so the rate may be too low. Its calculated uptake is at least tenfold faster on RuO₂(110) by r²SCAN+rVV10 and rev-vdW-DF2, but within tenfold on the two by optB88-vdW. It's over 1 s⁻¹ on both by all 3 methods."}, "run_times": {"about": "Measured hours of all the calculations that this pair draws on, most of which other records share. A card is a GPU.", "programs": ["dft", "dft", "PET-MAD-S 1.6.0", "PET-OMat-S 1.0.0", "simple-dftd3 1.7"], "r²SCAN+rVV10": {"core_hours": 1530.86}, "rev-vdW-DF2": {"core_hours": 98.25}, "optB88-vdW": {"core_hours": 63.99}, "HSE06-D3(BJ)": {"core_hours": 6.76, "card_hours": 0.06}, "ωB97M-V": {"core_hours": 2.57}, "searches, and other runs": {"core_hours": 304.79, "card_hours": 0.06}}}